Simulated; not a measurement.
{"formula": "Mo3Al", "space_group": "Pm-3n", "property": "relaxed structure and ground state", "method": {"name": "optB86b-vdW", "program": "VASP 6.6.1", "in_general": "The crystal is relaxed with density functional theory in VASP, a plane-wave PAW code, using optB86b-vdW, a nonlocal van der Waals functional, with spin. DFT starts from a learned potential's guess (PET-MAD or PET-OMat) where that lies near the starting structure, and from the starting structure too where the guess goes far. A few collinear magnetic orders are tried wherever a moment survives, and the relaxation keeps the starting symmetry unless such an order lowers it. All this is at 0 K, for perfectly ordered crystals, without zero-point energy, spin–orbit coupling or a Hubbard U. VASP gives the energies, forces and stresses, and our own optimiser moves the atoms and the cell, with the stress corrected for the finite cutoff."}, "structure": {"cell": {"a": 4.945}, "sites": [["Mo", "6c", 0.25, 0, 0.5], ["Al", "2a", 0, 0, 0]], "relaxed_in": "optB86b-vdW", "starting_structure": "a calculated one from the Materials Project", "before_relaxation": {"space_group": "Pm-3n", "cell": {"a": 4.951}, "sites": [["Mo", "6c", 0.25, 0, 0.5], ["Al", "2a", 0, 0, 0]]}}, "values": {"volume_Å3_per_atom": 15.12, "density_g_per_cm3": 8.65, "formation_energy_eV_per_atom": -0.227, "band_gap_eV": 0.0, "magnetic_order": "none"}, "notes_on_the_results": {"notes": ["Relaxed Mo₃Al: space group Pm-3n, 8 atoms in the primitive cell, 15.12 Å³ per atom, 8.65 g/cm³", "Neighbours: Mo has 10 Mo (2 at 2.47 and 8 at 3.03 Å) and 4 Al at 2.76 Å. Al has 12 Mo at 2.76 Å [icosahedron].", "Formation energy: −0.227 eV per atom, from bcc Mo (space group Im-3m) and fcc Al (space group Fm-3m).", "Magnetism: no moments. No lower state came from starting with parallel spins.", "Band gap (optB86b-vdW): none, so it is a metal. The density of states at the Fermi level, averaged over about 0.1 eV, is 0.42 per eV per atom."]}, "run_times": {"this_calculation": ["VASP, optB86b-vdW single point, 4 runs (8 atoms): from 25 s (256 k-points, light settings) to 44 s (256 k-points, spin-polarised, light settings) on 16 vCPUs, summing to 2.2 min.", "The learned potential PET-OMat, finite-difference Hessian to precondition DFT's relaxation (8 atoms): 13 s on 4 vCPUs (AMD EPYC).", "VASP, optB86b-vdW relaxation (8 atoms, 256 k-points, 3 steps): 1.9 min on 16 vCPUs (AMD EPYC).", "VASP, optB86b-vdW single point with band energies (8 atoms, 500 k-points, bands at 44 k-points): 43 s on 16 vCPUs (AMD EPYC).", "Together these used 78 vCPU-minutes."]}}